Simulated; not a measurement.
{"formula": "Gd3Bi5O12", "space_group": "I-43m", "property": "electronic permittivity and Born charges", "method": {"name": "HSE06 perturbation theory, with the ions held, on the structure from r²SCAN, in its magnetic order and averaged over that order's domains", "program": "dft", "known_error": "In our tests of HSE06 on 15 magnetic insulators, beside four in which it gave no value or didn't finish, the electronic permittivity was typically 6% from the measured one, and no crystal's mean error was much over 10%, except in two compounds of Eu, whose values were 20 and 51% too high."}, "notes": ["The indices and the reflectance, at normal incidence, hold well below the gap and above the vibrations, and the polarisability is by Clausius and Mossotti's relation.", "Tensors have x along a and y in the plane of a and b, and a Born tensor is that of the atom at its site's listed position, with a row for each direction of the field. An element's sites are numbered in the structure's order.", "The structure's stability wasn't tested in HSE06.", "The values leave out spin–orbit coupling.", "The remaining notes are on the crystal's structure and ground state.", "With spin–orbit coupling a gap in r²SCAN is usually too narrow, so it needn't be nearer the real one than the gap without.", "r²SCAN can choose the wrong magnetic order, or give one to a crystal that really has none."], "caution": "The crystal's structure or ground state is in some doubt; see the notes after the results.", "structure": {"cell": {"a": 11.077}, "sites": [["Gd", "12d", 0.25, 0.5, 0], ["Bi", "8c", 0.24, 0.24, 0.24], ["Bi", "12e", 0.2811, 0, 0], ["O", "24g", 0.1048, 0.1048, 0.395], ["O", "24g", 0.1374, 0.1374, 0.6561]], "relaxed_in": "r²SCAN", "starting_structure": "a guess, made by putting other elements into a known structure and scaling its cell"}, "values": {"electronic_permittivity": 4.64, "refractive_index": 2.15, "principal_refractive_indices": [2.153, 2.153, 2.153], "birefringence": 0.0, "reflectance_below_the_gap": 0.134, "electronic_polarisability_Å3_per_formula_unit": 44.4, "electronic_permittivity_tensor": [[4.64, 0, 0], [0, 4.64, 0], [0, 0, 4.64]], "born_charges_e": [{"site": "Gd", "mean": 4.02, "tensor": [[4.66, 0, 0], [0, 3.69, -0.12], [0, 0.12, 3.69]]}, {"site": "Bi1", "mean": 3.98, "tensor": [[3.98, -0.81, -0.81], [-0.81, 3.98, -0.81], [-0.81, -0.81, 3.98]]}, {"site": "Bi2", "mean": 3.53, "tensor": [[2.02, 0, 0], [0, 4.29, -0.66], [0, -0.66, 4.29]]}, {"site": "O1", "mean": -2.55, "tensor": [[-2.67, -0.1, -0.4], [-0.1, -2.67, -0.4], [-0.35, -0.35, -2.29]]}, {"site": "O2", "mean": -2.56, "tensor": [[-2.89, -1.19, 0.01], [-1.19, -2.89, 0.01], [-0.54, -0.54, -1.88]]}]}, "ground_state": {"method": "r²SCAN", "program": "dft", "energy_above_hull_meV_per_atom": 0, "magnetic_order": "ferrimagnetic", "kind_of_order_is_decided_in_this_method": false}, "notes_on_the_results": {"notes": ["The remaining notes are on the crystal's structure and ground state.", "The magnetic order is undecided, since the lowest states are too close to rank with confidence.", "The gap depends on the order: in r²SCAN and on the same k-points, another state, with opposed spins and no net moment, has a gap that is 0.06 eV wider.", "The ground state's band edges weren't searched for again with spin–orbit coupling, so its gap with that may be too wide.", "Without spin–orbit coupling, a wide gap in r²SCAN of an oxide of Bi is typically within about 10% of the measured edge of absorption."]}, "run_times": {"this_property": ["HSE06 single point (40 atoms, 2×2×2 k-mesh, spin-polarised): 71 s on 16 vCPUs (AMD EPYC).", "HSE06 DFPT permittivity and Born charges with their ground state (40 atoms, 2×2×2 k-mesh, further k-points of its own for the field's response, spin-polarised): 8.4 min on 32 vCPUs (AMD EPYC).", "Together these used 4.8 vCPU-hours."]}}